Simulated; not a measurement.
{"formula": "NiPt3Te8", "space_group": "C2/m", "property": "band gap", "method": {"name": "HSE06, without phonons or spin–orbit coupling", "program": "dft", "known_error": "In our tests HSE06 left no gap in two magnets that are measured to have one of about 1 eV or more."}, "notes": ["The calculation keeps the crystal's symmetry, so it could miss a gap that needs orbitals or charges to order, or atoms to pair."], "caution": "The crystal's structure or ground state is in some doubt; see the notes after the results.", "structure": {"cell": {"a": 10.568, "b": 7.995, "c": 8.696, "beta": 127.2}, "sites": [["Ni", "2a", 0, 0, 0], ["Pt", "2b", 0, 0.5, 0], ["Pt", "4f", 0.25, 0.25, 0.5], ["Te", "4i", 0.0331, 0, 0.3267], ["Te", "4i", 0.4615, 0, 0.6655], ["Te", "8j", 0.2075, 0.2434, 0.1621]], "relaxed_in": "r²SCAN+rVV10", "starting_structure": "a calculated one from the Alexandria database"}, "values": {"band_gap_eV": 0.0, "sizes_of_the_largest_moments_within_atomic_spheres_μB": {"Ni": 0.98}}, "ground_state": {"method": "r²SCAN+rVV10", "program": "dft", "energy_above_hull_meV_per_atom": 5, "band_gap_eV": 0.0, "band_gap_with_spin_orbit_eV": 0.0, "magnetic_order": "ferromagnetic"}, "notes_on_the_results": {"notes": ["Neither spin has a gap at the Fermi level in HSE06.", "The remaining notes are on the crystal's structure and ground state.", "DFT often gives a metal weak moments that the real one lacks, so this one's may not be real."]}, "run_times": {"this_property": ["HSE06 single point with band energies, 2 runs (12 atoms, 48 k-points, bands at 10 k-points, spin-polarised): 82 s to 1.8 min each on 16 vCPUs (AMD EPYC).", "PBEsol+U single point, 2 runs (12 atoms, 12 k-points, spin-polarised): 10 to 11 s each on 4 vCPUs (AMD EPYC).", "PBEsol+U search for the lowest filling of the orbitals (12 atoms, 12 k-points, spin-polarised, light settings): 20 s on 4 vCPUs (AMD EPYC).", "Together these used 54 vCPU-minutes."]}}